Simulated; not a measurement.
{"formula": "Ta3Nb3B4", "space_group": "Amm2", "property": "electric field gradients and quadrupole couplings", "method": {"name": "r²SCAN", "program": "dft", "known_error": "In our tests on 74 crystals, 83 quadrupole couplings of various elements lay typically 10% from the measured ones, and within 25% four times in five, though small ones can be far off."}, "notes": ["The gradients are for atoms at rest. Vzz is the tensor's principal value of largest size. A coupling is the size of eQVzz/h, for the isotope's tabulated quadrupole moment Q (Stone, IAEA, INDC(NDS)-0833, 2021). A site's number counts its element's sites in the structure's order.", "Spin–orbit coupling is left out, which can move the gradients at and beside Ta. In our tests it moved some heavy elements' by next to nothing, and Bi's in Bi₂Se₃ by over half."], "caution": "Some of these results are doubtful; see the notes after them.", "structure": {"cell": {"a": 3.282, "b": 8.746, "c": 8.784}, "sites": [["Ta", "2a", 0, 0, 0], ["Ta", "4d", 0, 0.178, 0.3214], ["Nb", "2a", 0, 0, 0.6433], ["Nb", "4e", 0.5, 0.2492, 0.5717], ["B", "2b", 0.5, 0, 0.2142], ["B", "2b", 0.5, 0, 0.4265], ["B", "4e", 0.5, 0.1069, 0.8231]], "relaxed_in": "r²SCAN", "starting_structure": "a calculated one from the Alexandria database"}, "values": {"sites": {"Ta1": {"Vzz_1e21_V_per_m2": -2.98, "asymmetry": 0.34, "isotope": "181Ta", "quadrupole_coupling_size_MHz": 228, "highest_NQR_line_MHz": 48.3}, "Ta2": {"Vzz_1e21_V_per_m2": 2.12, "asymmetry": 0.41, "isotope": "181Ta", "quadrupole_coupling_size_MHz": 163, "highest_NQR_line_MHz": 34.3}, "Nb1": {"Vzz_1e21_V_per_m2": 0.61, "asymmetry": 0.9, "isotope": "93Nb", "quadrupole_coupling_size_MHz": 4.68, "highest_NQR_line_MHz": 0.727}, "Nb2": {"Vzz_1e21_V_per_m2": 2.16, "asymmetry": 0.56, "isotope": "93Nb", "quadrupole_coupling_size_MHz": 16.7, "highest_NQR_line_MHz": 2.71}, "B1": {"Vzz_1e21_V_per_m2": -0.23, "asymmetry": 0.09, "Vzz_axis": "along b", "isotope": "11B", "quadrupole_coupling_size_MHz": 0.222, "highest_NQR_line_MHz": 0.111}, "B2": {"Vzz_1e21_V_per_m2": -0.23, "asymmetry": 0.12, "Vzz_axis": "along b", "isotope": "11B", "quadrupole_coupling_size_MHz": 0.229, "highest_NQR_line_MHz": 0.115}, "B3": {"Vzz_1e21_V_per_m2": -0.21, "asymmetry": 0.13, "Vzz_axis": "along c", "isotope": "11B", "quadrupole_coupling_size_MHz": 0.202, "highest_NQR_line_MHz": 0.101}}}, "ground_state": {"method": "r²SCAN", "program": "dft", "energy_above_hull_meV_per_atom": 5, "magnetic_order": "none"}, "notes_on_the_results": {"notes": ["By Löwdin's projections, B1's p orbital along the axis of Vzz holds 0.95 electrons, and the two across it 0.89 each on average; B2's p orbital along the axis of Vzz holds 0.94 electrons, and the two across it 0.88 each on average; B3's p orbital along the axis of Vzz holds 0.94 electrons, and the two across it 0.88 each on average. These counts move charge from anions to cations, so they compare only between sites with like neighbours, and to about 0.03 electron. In our tests an imbalance of under 0.2 electron followed the gradient poorly.", "At Ta1, Ta2, Nb1 and Nb2, a coarser mesh of k-points may change the gradient by up to a quarter, or by 0.04 × 10²¹ V/m² where it is small.", "Where the asymmetry is near 1, Vzz's sign and axis say little."]}, "run_times": {"this_property": ["r²SCAN single point with electric field gradients, 2 runs (10 atoms): 14 s (1,584 k-points) and 30 s (3,136 k-points) on 16 vCPUs (AMD EPYC).", "r²SCAN single point (10 atoms, 704 k-points): 34 s on 4 vCPUs (AMD EPYC).", "Together these used 14 vCPU-minutes."]}}